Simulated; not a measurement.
{"formula": "YbAl2Si2O8", "space_group": "P-3c1", "property": "electric field gradients and quadrupole couplings", "method": {"name": "r²SCAN", "program": "dft", "known_error": "In our tests on 74 crystals, 83 quadrupole couplings of various elements lay typically 10% from the measured ones, and within 25% four times in five, though small ones can be far off."}, "notes": ["The gradients are for atoms at rest. Vzz is the tensor's principal value of largest size. A coupling is the size of eQVzz/h, for the isotope's tabulated quadrupole moment Q (Stone, IAEA, INDC(NDS)-0833, 2021). A site's number counts its element's sites in the structure's order.", "Spin–orbit coupling is left out, which can move the gradients at and beside Yb. In our tests it moved some heavy elements' by next to nothing, and Bi's in Bi₂Se₃ by over half.", "The remaining notes are on the crystal's structure and ground state.", "r²SCAN binds trivalent Yb too weakly, by about 0.6 eV for each Yb atom beyond its usual error, and divalent YbCl₂ by 0.4, in our tests against measurement."], "caution": "Some of these results are doubtful; see the notes after them.", "structure": {"cell": {"a": 5.131, "c": 14.809}, "sites": [["Yb", "2b", 0, 0, 0], ["Al", "4d", "1/3", "2/3", 0.1416], ["Si", "4d", "1/3", "2/3", 0.3634], ["O", "4d", "1/3", "2/3", 0.2565], ["O", "12g", 0.0133, 0.3945, 0.4027]], "relaxed_in": "r²SCAN", "starting_structure": "a guess, made by putting other elements into another crystal's structure, and relaxing or resizing it with learned potentials"}, "values": {"sites": {"Yb": {"Vzz_1e21_V_per_m2": null}, "Al": {"Vzz_1e21_V_per_m2": -1.0, "asymmetry": 0.0, "Vzz_axis": "along c (towards a neighbouring O)", "isotope": "27Al", "quadrupole_coupling_size_MHz": 3.55, "highest_NQR_line_MHz": 1.06}, "Si": {"Vzz_1e21_V_per_m2": -1.18, "asymmetry": 0.0}, "O1": {"Vzz_1e21_V_per_m2": 7.5, "asymmetry": 0.0, "isotope": "17O", "quadrupole_coupling_size_MHz": 4.64, "highest_NQR_line_MHz": 1.39}, "O2": {"Vzz_1e21_V_per_m2": 5.18, "asymmetry": 0.88, "isotope": "17O", "quadrupole_coupling_size_MHz": 3.21, "highest_NQR_line_MHz": 0.864}}}, "ground_state": {"method": "r²SCAN", "program": "dft", "energy_above_hull_meV_per_atom": 5, "magnetic_order": "none"}, "notes_on_the_results": {"notes": ["In 10²¹ V/m², Vzz comes out as −2.39 (asymmetry 0.00) at Yb. That isn't given as a value, since the f shell may be partly filled, and this calculation can't be relied on for which of its orbitals are filled.", "By Löwdin's projections, Al's p orbital along the axis of Vzz holds 0.39 electrons, and the two across it 0.38 each on average. These counts move charge from anions to cations, so they compare only between sites with like neighbours, and to about 0.03 electron. In our tests an imbalance of under 0.2 electron followed the gradient poorly.", "At Si, O1 and O2, a coarser mesh of k-points may change the gradient by up to a quarter, or by 0.04 × 10²¹ V/m² where it is small.", "Where the asymmetry is near 1, Vzz's sign and axis say little.", "The remaining notes are on the crystal's structure and ground state.", "r²SCAN puts ytterbium's filled 4f states too high, which often closes a gap. In that functional the crystal's electrons nearly fill whole bands, so the real one may well be a semiconductor.", "Spin–orbit coupling takes the ground state's density of states at the Fermi level from 0.14 to 0.00 per eV per atom."]}, "run_times": {"this_property": ["r²SCAN single point with electric field gradients, 2 runs (26 atoms): 10 s (192 k-points) and 25 s (400 k-points) on 16 vCPUs (Intel Xeon).", "r²SCAN single point (26 atoms, 400 k-points): 25 s on 16 vCPUs (Intel Xeon).", "Together these used 16 vCPU-minutes."]}}